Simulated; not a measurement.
{"formula": "Cu2SiS3", "space_group": "Cc", "property": "point defect", "of": {"defect": "Ni on Cu's site", "site": ["Cu", "4a", 0, 0.2549, 0.4969]}, "method": {"name": "HSE06 supercell at one k-point, with the atoms held where r²SCAN left them after a search in PBEsol, and corrected for its size", "program": "VASP 6.6.1, with our DFT code for the band gap and the permittivities, and pydefect 0.10.1 for the correction", "known_error": "Twelve levels of V to Ni in five semiconductors, none an oxide or halide, lay 0.2 eV too near the valence band on average and up to 0.75."}, "notes": ["Where Ni has a partly filled d or f shell, its levels are less sure, since its structures and spins are r²SCAN's, and a hybrid too can misplace such a shell.", "Only the nearest neighbours are listed, so longer bonds may be left out.", "The remaining notes are on the crystal's structure and ground state.", "r²SCAN puts Cu's and Ag's filled d levels too high, so such a compound's gap is typically 0.6 to 1.1 eV too narrow, and can close."], "caution": "Some of these results are doubtful; see the notes after them.", "values": {"host_band_gap_eV": 2.46, "stable_charges": [1, 0, -1], "transition_levels": [{"charges": "+1/0", "above_valence_band_eV": 0.31, "below_conduction_band_eV": 2.14}, {"charges": "0/-1", "above_valence_band_eV": 2.19, "below_conduction_band_eV": 0.27}]}, "structure": {"cell": {"a": 6.308, "b": 11.103, "c": 6.288, "beta": 108.32}, "sites": [["Cu", "4a", 0, 0.0875, 0], ["Cu", "4a", 0, 0.2549, 0.4969], ["Si", "4a", 0.0215, 0.4152, 0.0197], ["S", "4a", 0.3716, 0.4158, 0.1168], ["S", "4a", 0.3821, 0.2387, 0.6171], ["S", "4a", 0.387, 0.0758, 0.1442]], "relaxed_in": "r²SCAN", "starting_structure": "a calculated one from the Materials Project"}, "ground_state": {"method": "r²SCAN", "program": "our DFT code", "energy_above_hull_meV_per_atom": 6, "magnetic_order": "none"}, "notes_on_the_results": {"notes": ["Charges from +3 to −1 were calculated, in a supercell of 48 atoms whose images lie 9.6 Å apart. There, at one mean-value k-point, away from Γ, VASP relaxed 22 defect structures with PBEsol, and then, with r²SCAN, the best at each charge that the defect held. A relaxation stops, often at its first step in the second functional, once it is predicted to gain under 4 meV more in the first or 8 meV in the second, and that gain is counted. One that runs out of steps may have up to 50 meV left. The size correction (after Kumagai and Oba) uses a static permittivity of 9.0 to 10.7 by axis. Of two sites it is on the one that is lowest at a charge of +1, by 0.04 eV in PBEsol. Its other charges were started only there, and on another site its levels may differ.", "VASP then ran HSE06 on three of the defect's structures and on the perfect cell, with the atoms held. Those are the states that were stable in r²SCAN or might become so, and the hybrid hasn't tested any other charge. The valence-band top is the perfect cell's highest level, moved by r²SCAN's step from its k-point to the true top, and the gap of 2.5 eV is HSE06's by our DFT code.", "As the Fermi level rises through the gap, the defect's charge goes from +1 to 0, then −1. (+1/0) lies 0.31 eV above the valence-band top and 2.14 eV below the conduction-band bottom. (0/−1) lies 2.19 eV above the valence-band top and 0.27 eV below the conduction-band bottom.", "Counting from the valence-band top, the study from r²SCAN's energies, in the same gap, has (+1/0) at 0.73 eV; (0/−1) at 1.67 eV.", "At a charge of +1, with two unpaired electrons and 79% of the atoms' spin on one Ni, it has 4 S at 2.24 to 2.29 Å, where Cu had 4 S at 2.27 to 2.31 Å. At a charge of 0, with one unpaired electron and 92% of the atoms' spin on one Ni, it has 4 S at 2.25 Å, where Cu had 4 S at 2.27 to 2.31 Å. At a charge of −1, it has 4 S at 2.13 to 2.25 Å, where Cu had 4 S at 2.27 to 2.31 Å.", "HSE06 often makes so wide a gap too narrow, by a few tenths of an eV or, in the widest, by over 2 eV, so levels may lie further from one edge or both than is given, and one just inside the true gap may be missed."]}, "run_times": {"this_property": ["Our DFT code, r²SCAN single point (12 atoms, 45 k-points): 6 s on 4 vCPUs (AMD EPYC 9R45).", "Our DFT code, HSE06 single point with band energies (12 atoms, 45 k-points, bands at 4 k-points): 86 s on 16 vCPUs (AMD EPYC).", "Our DFT code, r²SCAN single point with band energies (12 atoms, 108 k-points, bands at 4 k-points): 20 s on 4 vCPUs (AMD EPYC).", "Our DFT code, r²SCAN DFPT Γ-point phonons, permittivity and Born charges with their ground state (12 atoms, 80 k-points, further k-points of its own for the field's response): 86 s on 16 vCPUs (AMD EPYC).", "pydefect, finite-size charge corrections, 25 runs: 2 to 4 s each on 4 vCPUs (AMD EPYC), summing to 75 s.", "Its runs, timed or not, include those on the perfect crystal, and the semilocal search for the defect's structures."]}}